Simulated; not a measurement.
{"formula": "RbSc5Te8", "space_group": "C2/m", "property": "refractive index and optical absorption", "method": {"name": "r²SCAN+rVV10 by independent particles, moved to HSE06's gap, without excitons, local fields, phonons or spin–orbit coupling", "program": "dft", "known_error": "In our tests on 54 crystals with direct gaps over 1.2 eV, it missed the refractive index measured below the gap by 3% on average, while Abbe numbers were about a quarter too high, and absorption near the edge was often only half the measured."}, "notes": ["If p, d or f levels of Te form a band edge, spin–orbit coupling mixes them, which can brighten a weak or forbidden transition, though not one that parity forbids, and can shrink the spread between polarisations.", "Coordinates of k are in the reciprocal axes of the conventional cell.", "The remaining notes are on the crystal's structure and ground state.", "Without spin–orbit coupling, a narrow gap in r²SCAN+rVV10 of a compound of Sb, Te, Hg or Tl can be too wide as well as too narrow.", "With spin–orbit coupling a gap in r²SCAN+rVV10 is usually too narrow, so it needn't be nearer the real one than the gap without."], "caution": "Some of these results are doubtful; see the notes after them.", "structure": {"cell": {"a": 21.342, "b": 4.149, "c": 10.239, "beta": 104.3}, "sites": [["Rb", "2a", 0, 0, 0], ["Sc", "2d", 0, 0.5, 0.5], ["Sc", "4i", 0.1557, 0, 0.4766], ["Sc", "4i", 0.2052, 0, 0.845], ["Te", "4i", 0.0749, 0, 0.6659], ["Te", "4i", 0.2623, 0, 0.3415], ["Te", "4i", 0.3361, 0, 0.0015], ["Te", "4i", 0.4156, 0, 0.6865]], "relaxed_in": "r²SCAN+rVV10", "starting_structure": "a calculated one from the Materials Project"}, "values": {"refractive_index_at_long_wavelengths": 3.05, "electronic_permittivity": 9.29, "refractive_index_at_589_nm": 4.01, "refractive_index_at_589_nm_by_polarisation": {"at 7° from c": 3.72, "along b": 4.09, "nearly perpendicular to the bc plane": 4.21}, "birefringence_at_long_wavelengths": 0.159, "birefringence_at_589_nm": 0.49, "abbe_number": null, "onset_of_direct_absorption_at_1_per_μm_eV": 1.45, "onset_above_band_gap_eV": 0.48, "onset_of_direct_absorption_at_10_per_μm_eV": 1.95, "direct_absorption_at_589_nm_per_μm": 20, "efficiency_of_an_ideal_solar_cell_0.5_μm_thick_by_direct_absorption_percent": 20.0}, "ground_state": {"method": "r²SCAN+rVV10", "program": "dft", "energy_above_hull_meV_per_atom": 0, "magnetic_order": "none"}, "notes_on_the_results": {"notes": ["Every transition is moved up by 0.40 eV, which makes the least direct gap 1.17 eV, as in HSE06. The band gap in HSE06 is 0.98 eV, and without phonons nothing is absorbed between the two.", "The transition across r²SCAN+rVV10's least direct gap, at a point near k = (0.18, 0, −0.01), is weak: its Kane energy 2|p|²/m is 0.03 eV, as a mean over polarisations. The first transition at that point whose mean Kane energy is 1 eV or more lies 0.69 eV higher.", "Some polarisation reaches 1 per μm at 1.36 eV, and at 1.70 eV all of them do, a spread of 0.34 eV. The first polarisation lies along b and the last at 3° from a, 90° apart.", "Up to 8 eV, the mean ε₂, smoothed, has a peak of 10 at 2.4 eV.", "Light of 589 nm lies above the direct gap, so the index there is the real part of a complex one, which we haven't tested and which can change fast with the wavelength. The mean index doesn't rise from 656 nm to 486, where it is 3.93 and 3.45, so it has no Abbe number.", "Sunlight (AM1.5G) offers 49.5 mA/cm² above the band gap of 0.98 eV, of which a film 500 nm thick on a mirror, with no reflection at its front, absorbs 32.1 by direct transitions. With only the radiative loss of a perfect absorber with that gap, a film's efficiency would be 20.0%.", "Spin–orbit coupling, which is left out, narrows the least direct gap by 0.27 eV, and may move the onsets by as much.", "The onsets share the error of HSE06's gap. In our tests on 27 semiconductors to which it gave under 1 eV, HSE06 missed the measured gap by 0.2 eV on average."]}, "run_times": {"this_property": ["HSE06 single point with band energies (14 atoms, 60 k-points, bands at 4 k-points): 29 s on 32 vCPUs (AMD EPYC).", "r²SCAN+rVV10 single point with independent-particle optics, 2 runs (14 atoms, 96 k-points): 76 s (1 k-point for the optics, 48 empty bands) and 22 min (102 empty bands) on 4 vCPUs (Intel Xeon Platinum 8488C).", "Together these used 1.8 vCPU-hours."]}}